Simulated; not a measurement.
{"formula": "MgFe4P12O36", "space_group": "P1", "property": "magnetic ground state among collinear orders", "method": {"name": "r²SCAN+U (U = 2.5 eV on Fe)", "program": "dft", "known_error": "On oxides and halides with a U in our tests, it told rightly whether a magnet has a net moment or is an antiferromagnet in 158 of 184, missed measured ordered moments by 0.3 μB on average, and gave an order to 10 of 11 that really have none. Its competing phases and elements may have used any of our builds. Put on one zero, their energies agreed within 0.13 meV per atom in nine of ten, but about one magnetic run in fifty ended in another state."}, "notes": ["The moments are spins alone, and a site's is that within a sphere whose radius is about 0.4 of its atom's shortest bond.", "A label such as Fe1 counts that element's sites, in the structure's order."], "caution": "Some of these results are doubtful; see the notes after them.", "values": {"magnetic_order": "ferrimagnetic", "kind_of_order_is_decided_in_this_method": false, "net_moment_μB_per_formula_unit": 8.0, "magnetisation_T": 0.15, "site_moments_μB": {"Fe1": 3.67, "Fe2": -4.11, "Fe3": 3.71, "Fe4": 3.69, "O5": 0.03, "O8": 0.04, "O10": 0.03, "O11": -0.06, "O14": -0.06, "O15": -0.06, "O17": 0.04, "O19": -0.05, "O20": -0.06, "O23": 0.04, "O25": -0.07, "O27": 0.03, "O29": 0.04, "O32": 0.03, "O33": 0.03}, "spin_polarisation_at_fermi_level_percent": -100, "whole_band_gap_of_the_insulating_spin_eV": 2.84, "list_of_orders": [{"order": "the ground state's order (spins opposed in none of the Fe3–Fe4 pairs at 4.89 Å, all of the Fe1–Fe2 pairs at 4.99 Å, all at 5.11 Å and none of the Fe1–Fe3 pairs at 5.17 Å)", "energy_meV_per_magnetic_atom": -0.5}, {"order": "spins opposed in none of the Fe3–Fe4 pairs at 4.89 Å, none of the Fe1–Fe2 pairs at 4.99 Å, all at 5.11 Å and none of the Fe1–Fe3 pairs at 5.17 Å", "energy_meV_per_magnetic_atom": -0.4}, {"order": "spins opposed in none of the Fe3–Fe4 pairs at 4.89 Å, none of the Fe1–Fe2 pairs at 4.99 Å, all at 5.11 Å and all of the Fe1–Fe3 pairs at 5.17 Å", "energy_meV_per_magnetic_atom": -0.3}, {"order": "parallel spins", "energy_meV_per_magnetic_atom": 0}, {"order": "spins opposed in all of the Fe3–Fe4 pairs at 4.89 Å, none of the Fe1–Fe2 pairs at 4.99 Å, all at 5.11 Å and none of the Fe1–Fe3 pairs at 5.17 Å", "energy_meV_per_magnetic_atom": 1.0}]}, "structure": {"cell": {"a": 8.446, "b": 8.535, "c": 8.649, "alpha": 91.36, "beta": 90.59, "gamma": 90.59}, "sites": [["Mg", "1a", -0.0034, 0.0041, 0.0037], ["Fe", "1a", 0.2284, 0.021, 0.7304], ["Fe", "1a", 0.4774, 0.5108, 0.5371], ["Fe", "1a", 0.7063, 0.244, 0.0459], ["Fe", "1a", 0.9734, 0.7207, 0.2418], ["P", "1a", 0.0352, 0.3476, 0.193], ["P", "1a", 0.0529, 0.69, 0.8256], ["P", "1a", 0.1445, 0.0698, 0.338], ["P", "1a", 0.1662, 0.3896, 0.7099], ["P", "1a", 0.3137, 0.5485, 0.1956], ["P", "1a", 0.3769, 0.0565, 0.0848], ["P", "1a", 0.5341, 0.8838, 0.5816], ["P", "1a", 0.5489, 0.5671, 0.9372], ["P", "1a", 0.6474, 0.1734, 0.4441], ["P", "1a", 0.661, 0.8584, 0.077], ["P", "1a", 0.8134, 0.6909, 0.5746], ["P", "1a", 0.8772, 0.1975, 0.7093], ["O", "1a", 0.004, 0.7539, 0.982], ["O", "1a", 0.0383, 0.9663, 0.2372], ["O", "1a", 0.0736, 0.2427, 0.3386], ["O", "1a", 0.1247, 0.5188, 0.8426], ["O", "1a", 0.161, 0.7908, 0.7369], ["O", "1a", 0.1784, 0.0301, 0.499], ["O", "1a", 0.2068, 0.3995, 0.1395], ["O", "1a", 0.2083, 0.6799, 0.241], ["O", "1a", 0.2405, 0.0041, 0.9826], ["O", "1a", 0.2467, 0.256, 0.7826], ["O", "1a", 0.2448, 0.4674, 0.5773], ["O", "1a", 0.309, 0.0948, 0.2519], ["O", "1a", 0.3916, 0.5917, 0.0358], ["O", "1a", 0.4353, 0.4947, 0.3078], ["O", "1a", 0.4488, 0.7435, 0.5148], ["O", "1a", 0.4627, 0.971, 0.714], ["O", "1a", 0.4742, 0.1895, 0.0327], ["O", "1a", 0.4881, 0.9124, 0.1251], ["O", "1a", 0.5009, 0.5295, 0.7749], ["O", "1a", 0.5386, 0.2846, 0.5246], ["O", "1a", 0.5694, 0.0014, 0.4445], ["O", "1a", 0.6204, 0.742, 0.9362], ["O", "1a", 0.6614, 0.4694, 0.0246], ["O", "1a", 0.6982, 0.2016, 0.2833], ["O", "1a", 0.7089, 0.5567, 0.5241], ["O", "1a", 0.7087, 0.8354, 0.6324], ["O", "1a", 0.7373, 0.7754, 0.2065], ["O", "1a", 0.7533, 0.9947, 0.0145], ["O", "1a", 0.752, 0.2569, 0.8129], ["O", "1a", 0.8051, 0.1456, 0.5458], ["O", "1a", 0.8928, 0.6469, 0.7348], ["O", "1a", 0.9376, 0.7455, 0.4683], ["O", "1a", 0.9392, 0.4833, 0.2411], ["O", "1a", 0.9663, 0.2403, 0.0674], ["O", "1a", 0.9767, 0.0665, 0.7722], ["O", "1a", 0.9925, 0.3353, 0.6541]], "relaxed_in": "r²SCAN+U (U = 2.5 eV on Fe)", "starting_structure": "a calculated one from the Materials Project"}, "ground_state": {"method": "r²SCAN+U", "program": "dft", "energy_above_hull_meV_per_atom": 24}, "notes_on_the_results": {"notes": ["By their coarse meshes of k-points, the list's energies can be several meV off.", "The polarisation is averaged over about 0.1 eV, and is negative since it favours the minority spin.", "The magnetic order is undecided, since the lowest states are too close to rank with confidence. One of them has opposed spins and no net moment, and the values are for another. Spins are parallel out to 4.89 Å, and opposed in all of the Fe1–Fe2 pairs at 4.99 Å and in all at 5.11 Å.", "This is the lowest state found from 35 collinear starts. The list's distances and energies, per Fe, are from rougher runs with fewer k-points, on the structure relaxed from parallel spins. With the full k-points, and relaxed only where that promised a gain, this state lies 0.5 meV per Fe below parallel spins. Relaxing this order promised next to no gain, so its structure is the one to which the parallel start relaxed. The list leaves out further states, from −0.3 up.", "The electrons with a U may settle in several states, and this is the lowest that a search found in this cell.", "The ground state's Fermi level lies less than 0.1 eV above a gap of about 2.0 eV, with 2 electrons between them for every 53 atoms, and less than 0.1 eV below a gap of about 0.7 eV, with 1 hole between them for every 53 atoms. A functional without exact exchange, or a high symmetry, can spread out a carrier that the real crystal traps. It is a half-metal, with its gap in the majority spin.", "The crystal comes out as a metal with its U, which suits insulators: a U favours moments, and an order of charges or orbitals that would open a gap can be missed."]}}